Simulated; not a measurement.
{"film": "amorphous In–Ga–Zn oxide (In:Ga:Zn = 1:3:6)", "defect": "one H in an oxygen vacancy", "series": "Single H atoms in oxygen vacancies in amorphous In–Ga–Zn oxide (In:Ga:Zn = 1:3:6), from site to site", "method": "Plane-wave PAW DFT in our DFT code, at the one k-point (¼, ¼, ¼) and at the film's own fixed lattice. r²SCAN found the structures, with the middle of a smooth cutoff at 330 eV in the searches and then at 540 eV. HSE06, DD-PBE0 and HISS are single points at those structures, at 510 eV. DD-PBE0 has 1/ε∞ = 0.288 of exact exchange, by the film's calculated ε∞, and HISS is a double range-separated hybrid. An even number of electrons was relaxed without spin, and then tested for a lower magnetic state in r²SCAN, but in the hybrids only at saddles with a narrow gap. \"HSE06, relaxed\" is no single point, but has each structure converged again in HSE06. At each charge DFT relaxed starting structures about the site, and for a full shell that stayed there a learned potential proposed more. The lowest form at the site was taken, which needn't be the lowest in the cell. Where hops were searched, it then settled, step by step, into any lower minimum that it reaches with its electrons kept, either over less than 0.2 eV or, if that minimum is no hop away, by a way no higher than its lowest hop. Values are for the settled form unless they say otherwise. Only forms with the H on metal were searched, and a hydroxyl beside trapped electrons may lie lower. Further electrons count as the defect's if a metal within 4.2 Å of the H has a good share of them, so their trap may be a new bond beside it. Some starts at −1 moved metals or an O by 1 to 3 Å to make room for one, and how fast such a form arises is unknown. The learned potential followed up only the first round of those starts, and only where that gave a new or lower form. A formation energy has the Fermi level at the conduction edge, counts O from ½O₂ and H from ½H₂ at rest, and has Kumagai and Oba's correction for a charge's images. A level (q/q′) is the Fermi level at which those charges tie. Levels are counted from the same method's conduction edge in the perfect cell, with its atoms at rest, so a negative one is in the gap and a positive one in the band. That edge is at Γ, from a 2×2×2 mesh. Electrons that spread over more than a quarter of the atoms are the band's, and give no value. Atoms' shares and charges, lengths and harmonic wavenumbers are r²SCAN's. A free energy adds the ideal gas and three modes for each atom that comes or goes, and no other change in the film's vibrations or edges. To see whether the glass itself had relaxed, each full shell's form was undone, with any missing O put back in the best of up to 25 holes. A form one hop away wasn't, and may include such a gain. It's the end of one of the lowest few hops, and others may end lower. In, Ga and Zn count as bonded to O within 2.65, 2.35 and 2.5 Å, and to H within 2.45, 2.2 and 2.25. A bond to O is broken or made if it passes that by 0.15 Å on both sides. Coordinates are in Å from the O, the vacant site, the H or the middle of two H.", "film's_making": "The film is modelled by 8 cubic, periodic and stoichiometric cells of 154 atoms, with no surface and no hydrogen of their own. A learned potential cooled each from a melt, at 10 K/ps from 1,900 to 700 K, at no pressure. r²SCAN relaxed the cells to zero pressure, though a cube keeps a shear stress of about 1 GPa, and aged them: it put a vacancy (neutral, and +2) or a proton at each O, or a hydride beside each metal atom, relaxed, undid that and relaxed again, and kept any form that was over 0.04 eV lower with no O–O or metal–metal bond. A wider search can still find lower ones. A sputtered or ALD film isn't made so, and its structure may differ.", "known_errors": "At 34 sites r²SCAN's search was repeated with twice the effort and another seed. Of their 60 forms, 49 kept their energy within 0.05 eV. Seven came out lower, by up to 0.4 eV (about 30% of r²SCAN's gap), and four higher, by up to 0.75. Forms in five compositions were relaxed again in cells eight times as large, in r²SCAN at the lower cutoff and with no new search. Some bare vacancies then gave their electrons to the band, and fell by 0.4 to 1.5 eV (30% of r²SCAN's gap or more), so the small cell can hold forms that a film wouldn't. They were all three neutral ones whose filled level lay within 0.3 eV of the conduction edge, three of 13 from there to 0.7, and seven of nine at +1 within 0.6, but none of 13 deeper forms. With electrons kept at the defect, 39 levels moved by 0.05 eV (root mean square; 4% of that gap), and 81 formation energies by 0.06, but 20 others, in which more than five atoms move over 0.5 Å, by 0.18 (15%). At the same structures, 16 r²SCAN levels differed in VASP by 0.04 eV, and 40 formation energies by 0.07 (root mean squares; 3 and 5% of the gap). From each method's conduction edge, 29 levels lay on average 0.57 eV higher in r²SCAN than in the RPA with G₀W₀'s edge, and 0.40 higher in HSE06 (19 and 14% of G₀W₀'s gap). DD-PBE0's and HISS's differed from the RPA's by 2 and 5% of it (root mean squares), though their gaps are 17% wider. Those tests were made before starts that rearrange the film were added at −1. With about twice the starts, that form's energy then stayed within 0.05 eV at 11 of 16 sites, fell at two, by up to 0.7 eV (about half of r²SCAN's gap), and rose at three, by up to 0.5. In cells eight times as large, 20 forms with two electrons trapped beside one H were relaxed again too. Five of the nine whose filled level lay over r²SCAN's conduction edge or within 0.3 eV of it gave them to the band, but none of 11 deeper ones. With their electrons kept, their levels moved by 0.05 eV (root mean square; 3% of r²SCAN's gap). ", "lab_check": "We found no measured thermodynamic level or formation energy of this defect in an amorphous film, so those and their trends with composition are unchecked. In crystalline ZnO, r²SCAN makes H on an O site a shallow donor, as is observed. Five of hydrogen's harmonic wavenumbers in crystalline ZnO and In₂O₃ were 5.3% from measured ones in r²SCAN (root mean square, with the stretches' anharmonicity taken out), which just misses our bar of 5%. This defect's two were 8% low and 5% high. HSE06's gap of amorphous InGaZnO₄ is 21% under measured ones, and DD-PBE0's and HISS's are 8 to 9% over.", "cell": {"atoms": "In7 Ga21 Zn42 O84", "side_Å": 12.53, "film's_density_g/cm³": 5.44}, "site": "cell 1, site 138 (Ga2Zn2), an O that was chosen at random, apart from its cell's others", "that_O_in_the_perfect_film": {"its_metals_(and_how_many_O_each_has)": "Ga at 1.89 Å (4 O), Ga at 1.91 Å (4 O), Zn at 2.06 Å (5 O), Zn at 2.11 Å (4 O)", "Bader_charge_e": -1.34, "electron's_potential_energy_over_the_mean_at_O_eV": -0.5, "atoms_within_3.5_Å_xyz": "O 0.00 0.00 0.00; Ga 1.51 -0.11 -1.14; Ga -0.27 0.93 1.65; Zn -0.56 -1.86 0.70; Zn -1.03 0.90 -1.60; O 0.73 0.67 -2.64; O -0.38 -0.51 2.77; O 2.92 0.62 -0.32; O -1.95 1.68 1.59; O 1.05 2.12 1.94; O 1.74 -1.79 -1.78; O -2.18 -0.45 -2.28; O -0.93 -3.07 -0.72; Zn 2.66 1.26 1.50; O -2.44 -1.74 1.41; O -1.68 2.62 -1.27; O 1.01 -2.77 1.73; Zn -3.21 0.07 1.23"}, "cell's_gap_eV": {"r²SCAN": 1.19, "HSE06": 2.36, "DD-PBE0": 3.43, "HISS": 3.23, "HSE06, relaxed": 2.4}, "calculated_static_permittivity_in_the_correction": 11.7, "charges": [{"charge": "+1", "starting_structures": "28", "hydrogen_is": "H on metal", "hydrogen": [{"nearest_O_Å": 2.645, "its_metals": "Ga at 1.65 Å (3 O), Zn at 1.94 Å (3 O)", "Bader_charge_e": -0.46}], "from_the_chosen_site_Å": 0.28, "film's_change": {"furthest_move": "Ga by 1.15 Å", "move_over_0.5_Å": "1 Ga, 2 O and 1 Zn", "bonds_broken": "2 Zn–O", "bonds_made": "1 Ga–O and 2 Zn–O"}, "atoms_within_3.5_Å_xyz": "H 0.00 0.00 0.00; Ga 1.37 -0.13 -0.90; Zn -1.01 0.91 -1.38; Zn -0.63 -2.16 1.31; O 0.71 0.67 -2.46; O 2.73 0.67 -0.04; O 1.73 -1.77 -1.57; O -2.19 -0.42 -2.04; O -0.45 -0.76 2.94; O -0.86 -2.97 -0.40; O -1.71 2.56 -0.92; Zn 2.41 1.24 1.76; O -1.97 1.61 2.01; Ga -0.54 1.05 3.08; Zn -1.53 -2.26 -2.04; O 0.94 1.98 2.64; Zn -3.14 0.02 1.46", "H's_wavenumbers_cm⁻¹": [1574, 843, 629], "formation_energy_eV": {"r²SCAN": 3.85, "HSE06": 3.97, "DD-PBE0": 4.45, "HISS": 4.52, "HSE06, relaxed": 4.0}, "of_which_the_images'_correction_in_r²SCAN_eV": 0.09, "a_lower_form_one_hop_away": {"hop": "from H on metal to a hydroxyl", "barrier_in_r²SCAN_eV": 1.52, "formation_energy_eV": {"r²SCAN": 3.36, "HSE06": 3.36, "DD-PBE0": 3.86, "HISS": 4.04, "HSE06, relaxed": 3.39}}, "to_add_for_a_free_energy_eV": {"for its H, against 0.05 bar of H₂": {"100 °C": 0.3}, "note": "Those two gases can't be in equilibrium together. In H₂, water sets a far lower potential for O, which wasn't calculated."}}, {"charge": "0", "starting_structures": "10, of which 7 gave electrons to the conduction band", "hydrogen_is": "H on metal", "hydrogen": [{"nearest_O_Å": 2.721, "its_metals": "Ga at 1.74 Å (3 O), Zn at 1.81 Å (3 O)", "Bader_charge_e": -0.48}], "from_the_chosen_site_Å": 0.54, "film's_change": {"furthest_move": "O by 1.50 Å", "move_over_0.5_Å": "4 O, 6 Zn and 1 Ga", "bonds_broken": "4 Zn–O", "bonds_made": "3 Zn–O"}, "trapped_electrons'_Kohn–Sham_level_eV": {"r²SCAN": -1.01, "HSE06": -1.85, "DD-PBE0": -2.86, "HISS": -2.57, "HSE06, relaxed": -1.72}, "formation_energy_eV": {"r²SCAN": 5.41, "HSE06": 5.46, "DD-PBE0": 5.51, "HISS": 5.7, "HSE06, relaxed": 5.44}}, {"charge": "−1", "starting_structures": "63, of which 28 gave electrons to the conduction band, 4 trapped their charge elsewhere in the film and 6 went to another place or bonding", "hydrogen_is": "H on metal", "hydrogen": [{"nearest_O_Å": 2.419, "its_metals": "Zn at 1.68 Å (3 O), Ga at 1.90 Å (4 O), Zn at 2.22 Å (4 O)", "Bader_charge_e": -0.48}], "from_the_chosen_site_Å": 1.06, "film's_change": {"furthest_move": "O by 1.80 Å", "move_over_0.5_Å": "3 O, 2 Zn and 1 Ga", "bonds_broken": "3 Zn–O", "bonds_made": "1 Ga–O and 4 Zn–O"}, "atoms_within_3.5_Å_xyz": "H 0.00 0.00 0.00; Zn 0.05 0.80 -1.48; Ga 0.84 0.86 1.46; Zn -1.95 -0.03 1.08; O 2.39 0.21 0.33; O -0.86 1.69 1.57; Zn 1.94 -1.69 -0.11; O -1.01 -0.50 -2.44; O -1.44 -1.93 1.42; O 0.66 -0.45 2.75; O -0.56 2.59 -1.34; O 0.50 -2.96 -0.59; O 1.81 0.72 -2.58; Zn -0.45 -2.35 -2.24; O -3.31 0.44 -0.16; Zn -0.85 3.28 0.42; Zn 0.25 -3.08 1.49", "H's_wavenumbers_cm⁻¹": [1369, 893, 800], "trapped_electrons'_Kohn–Sham_level_eV": {"r²SCAN": -0.98, "HSE06": -1.87, "DD-PBE0": -2.87, "HISS": -2.54, "HSE06, relaxed": -1.87}, "formation_energy_eV": {"r²SCAN": 4.66, "HSE06": 4.3, "DD-PBE0": 3.9, "HISS": 4.34, "HSE06, relaxed": 4.27}, "of_which_the_images'_correction_in_r²SCAN_eV": 0.1, "to_add_for_a_free_energy_eV": {"note": "Those two gases can't be in equilibrium together. In H₂, water sets a far lower potential for O, which wasn't calculated."}}], "level_(+1/−1)_from_the_conduction_edge_eV": {"r²SCAN": 0.41, "HSE06": 0.17, "DD-PBE0": -0.27, "HISS": -0.09, "HSE06, relaxed": 0.13}, "that_level_with_the_lower_forms_one_hop_away_eV": {"r²SCAN": 0.65, "HSE06": 0.47, "DD-PBE0": 0.02, "HISS": 0.15, "HSE06, relaxed": 0.44}, "stable_charge_at_the_conduction_edge,_before_any_hop": {"r²SCAN": "+1", "HSE06": "+1", "DD-PBE0": "−1", "HISS": "−1", "HSE06, relaxed": "+1"}, "those_methods_agree_on_it": false, "formation_energy_of_this_site's_vacancy_with_no_H,_before_any_settling_elsewhere,_by_charge_eV": {"+2": {"r²SCAN": 4.78, "HSE06": 5.15, "DD-PBE0": 6.1, "HISS": 6.13, "HSE06, relaxed": 5.2}, "0": {"r²SCAN": 4.32, "HSE06": 4.14, "DD-PBE0": 4.21, "HISS": 4.5, "HSE06, relaxed": 4.13}}, "energy_of_filling_it_from_H₂,_for_each_H,_with_electrons_at_the_conduction_edge_eV": {"from charge 0 to +1": {"r²SCAN": -0.47, "HSE06": -0.17, "DD-PBE0": 0.24, "HISS": 0.02, "HSE06, relaxed": -0.13}, "from charge +2 to +1": {"r²SCAN": -0.92, "HSE06": -1.18, "DD-PBE0": -1.65, "HISS": -1.61, "HSE06, relaxed": -1.2}}, "notes": ["At charge 0, the program warns of unconfirmed_state in r²SCAN, HSE06 and DD-PBE0.", "At charge −1, a start in which the vacancy or its H went to another place or bonding lay 0.8 eV lower in the search.", "At charge −1, the film doesn't go back once the defect is undone, but in r²SCAN stays 0.51 eV over where it began.", "In DD-PBE0 and HISS, the other charge is the stable one after that hop."], "note_on_the_runs": "A run of rough relaxations has up to four, with the time of all and the steps of the longest.", "run_times": ["rough r²SCAN relaxations of a search, in our DFT code, 18 runs (154 atoms): 34 to 479 s each on 8 vCPUs (AMD EPYC).", "relaxations with a learned potential, and not DFT, 2 runs (154 atoms): 5 to 6 s each on one shared H100.", "rough r²SCAN relaxations of a search, in our DFT code, 38 runs (154 atoms): 71 to 2,150 s each on 4 vCPUs (AMD EPYC, Intel Xeon).", "r²SCAN relaxation and single point, in our DFT code, 4 runs (154 atoms): 154 to 1,284 s each on 8 vCPUs (AMD EPYC, Intel Xeon).", "single points in HSE06, DD-PBE0, HISS, with the search for lower states, in our DFT code, 3 runs (154 atoms): 39 to 166 s each on one H100.", "HSE06 relaxation and single point, in our DFT code, 3 runs (154 atoms): 22 to 61 s each on one H100.", "r²SCAN force constants by finite differences, in our DFT code, 3 runs (154 atoms): 131 to 539 s each on 8 vCPUs (AMD EPYC, Intel Xeon).", "the molecule O₂ in each method, in our DFT code (2 atoms): 270 s on 8 vCPUs (AMD EPYC).", "the molecule H₂ in each method, in our DFT code (2 atoms): 46 s on one H200.", "rough r²SCAN relaxations of a search, in our DFT code (154 atoms): 11 s on one H200.", "r²SCAN relaxation and single point, in our DFT code (154 atoms): 17 s on one H200.", "single points in HSE06, DD-PBE0, HISS, with the search for lower states, in our DFT code (154 atoms): 40 s on one H200.", "HSE06 relaxation and single point, in our DFT code (154 atoms): 32 s on one H200.", "single points in r²SCAN, HSE06, DD-PBE0, HISS, with the search for lower states, in our DFT code (154 atoms): 99 s on one H200.", "single points in HSE06, with the search for lower states, in our DFT code (154 atoms): 35 s on one H200."]}